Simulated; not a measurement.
{"formula": "LaCe2CuN4", "space_group": "Cmcm", "property": "effective masses", "method": {"name": "r²SCAN without spin–orbit coupling or phonons, as the bare bands' conductivity masses, averaged over each edge's carriers at 300 K", "program": "The DFT code and BoltzTraP2 26.3.1"}, "notes": ["A carrier's mass is the harmonic mean over directions.", "The distance to the next band is the least at one k-point, among the states within 0.1 eV of the edge.", "Coordinates of k are in the reciprocal axes of the conventional cell.", "The remaining notes are on the crystal's structure and ground state.", "The gap in r²SCAN is typically 20 to 30% too narrow, by our tests."], "caution": "Some of these results are doubtful; see the notes after them.", "structure": {"cell": {"a": 3.552, "b": 11.579, "c": 11.674}, "sites": [["La", "4c", 0, 0.102, 0.25], ["Ce", "8f", 0, 0.3682, 0.0573], ["Cu", "4c", 0, 0.8371, 0.25], ["N", "4a", 0, 0, 0], ["N", "4c", 0, 0.4464, 0.25], ["N", "8f", 0, 0.2645, 0.6129]], "relaxed_in": "r²SCAN", "starting_structure": "a calculated one from the Alexandria database"}, "values": {"electron_mass_mₑ": 9.5, "electron_masses_by_direction_mₑ": {"along a": 6.2, "along b": 12, "along c": 14}, "electron_density_of_states_mass_mₑ": 9.2, "effective_density_of_conduction_states_at_300_K_per_cm3": 7e+20, "conduction_bottom_at": "near k = (0, 0.68, 0)", "distance_to_the_next_conduction_band_eV": 0.0, "hole_mass_mₑ": 2.5, "hole_masses_by_direction_mₑ": {"along c": 1.6, "along a": 2.1, "along b": 8.8}, "hole_density_of_states_mass_mₑ": 7.0, "effective_density_of_valence_states_at_300_K_per_cm3": 4.6e+20, "valence_top_at": "zone-boundary point k = (0, 1, 0)", "distance_to_the_next_valence_band_eV": 0.0}, "ground_state": {"method": "r²SCAN", "program": "dft", "energy_above_hull_meV_per_atom": 0, "magnetic_order": "none"}, "notes_on_the_results": {"notes": ["The valence band comes within 0.02 eV of its top at a point near k = (0, 0.68, 0) too.", "HSE06 puts the conduction bottom at zone-boundary point k = (0, 1, 0), so the electrons' masses may differ from these.", "The conduction band may be cerium's 4f, which r²SCAN misplaces."], "on_the_method": {"known_error": "We have no test on bands as narrow as its electrons', whose masses depend strongly on the functional, and whose real carriers often hop as small polarons."}}, "run_times": {"this_property": ["r²SCAN single point with band energies, 6 runs (16 atoms, 48 k-points): from 6 s (bands at 65 k-points) to 38 s (bands at 320 k-points) on 16 vCPUs, summing to 1.8 min.", "r²SCAN single point with band energies (16 atoms, 48 k-points, bands at 2 k-points): 28 s on 4 vCPUs (Intel Xeon).", "BoltzTraP2, band interpolation and Boltzmann transport (16 atoms, 22 bands, 612 irreducible k-points): 39 s on 4 vCPUs (AMD EPYC).", "Together these used 33 vCPU-minutes."]}}